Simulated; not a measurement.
{"formula": "Na3N", "space_group": "P6/mmm", "property": "orbital make-up of the electronic states", "method": {"name": "r²SCAN, with Löwdin's projections of the states", "program": "our DFT code", "known_error": "In our tests on 61 crystals, our DFT code and VASP agreed within 0.05 eV on a centre and 1 point on a share nine times in ten, but another choice of orbitals often changes a share by 10 to 60% of itself, and typically moves a centre by 0.1 eV, or by 0.3 for an early metal's d and 0.7 for a metal's p."}, "notes": ["Our DFT code projects the states on free atoms' orbitals, made orthogonal by Löwdin's method, and our own script averages over energy, so counts and shares are approximate.", "A shell's centre is the mean energy of the middle 80% of its filled states, over all its element's atoms, and its marks are the means around their 10% and 90% points. Its count includes its share of the bonds, so a formally empty shell has one too.", "What a shell has below the lowest energy that is counted, as in the 2s bands of N, O and F, is left out, so its count can be short.", "Energies are from the Fermi level, and states are counted down to −12 eV. A shell may have gaps between its marks, so its centre is a mean and needn't be a level. Weight in a distant band can pull a mark far out, and the centre too.", "Densities of states are of both spins, and are converged to about 5%, except beside narrow peaks and in dips. Those at the Fermi level are averaged over about 0.1 eV, so beside a steep edge they take in its tail.", "The rest of the states lies in shells that aren't named, such as most elements' outer s, or in no orbital, as between the atoms. Most metals' empty p shells aren't projected on, so their neighbours' counts and shares take in part of that weight.", "The remaining notes are on the crystal's structure and ground state.", "A real form can lie above another if it is made at high pressure or temperature. DFT can also misrank two forms, as r²SCAN puts rutile above anatase, and hcp Co above bcc."], "caution": "The crystal's structure or ground state is in some doubt; see the notes after the results.", "values": {"filled_shells": {"N 2p": {"electrons_per_atom": 4.6, "centre_eV": -0.55, "lower_mark_eV": -1.3, "upper_mark_eV": -0.1}}, "states_at_the_fermi_level_per_eV_per_atom": null, "mean_states_per_eV_per_atom_in_ranges_from_the_fermi_level": {"−1.5 to 0 eV": 0.96, "−0.3 to 0 eV": 1.59, "0 to 0.3 eV": 0.01, "0 to 1.5 eV": 0.052}, "shares_at_the_fermi_level_percent": {"N 2p": 94, "the rest": 6}, "states_at_the_fermi_level_per_eV_per_atom_of_its_element": null}, "structure": {"cell": {"a": 4.407, "c": 4.726}, "sites": [["Na", "1a", 0, 0, 0], ["Na", "2d", "1/3", "2/3", 0.5], ["N", "1b", 0, 0, 0.5]], "relaxed_in": "r²SCAN", "starting_structure": "a calculated one from the Materials Project"}, "ground_state": {"method": "r²SCAN", "program": "our DFT code", "energy_above_hull_meV_per_atom": 262, "magnetic_order": "none"}, "notes_on_the_results": {"notes": ["No value is given for the states at the Fermi level, since the states vary too steeply with energy there for an average to describe them.", "Within 1.5 eV of the Fermi level the density of states, per eV and atom and averaged over about 0.1 eV, is highest (1.85) at −0.20 eV. It stays above half of that from −0.47 to −0.03 eV. Within 1.5 eV of the Fermi level it is lowest (0.013) at +0.20 eV.", "The remaining notes are on the crystal's structure and ground state.", "Another structure of this formula, a measured one (COD 4308277) in space group Pm-3m, lies 14 meV per atom below the crystal.", "The ground state's bands, in r²SCAN, touch or overlap only slightly, and that functional can close a real gap."]}, "run_times": {"this_property": ["Our DFT code, r²SCAN single point with density of states (4 atoms, 648 k-points, 4,046-point k-mesh for the density of states): 17 s on 4 vCPUs (Intel Xeon)."]}}